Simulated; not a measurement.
{"formula": "Ca4SeS3", "space_group": "P4/mmm", "property": "band gap under pressure", "method": {"name": "r²SCAN, from cells of slightly less and more volume with the shape and atoms relaxed, at 0 K", "program": "dft", "known_error": "In our tests of r²SCAN on nine mostly stiff crystals without moments, the gap's dE/d ln V was on average 1.0 eV from the measured one and its dE/dP 7 meV per GPa, though a soft crystal's error per GPa can be many times that."}, "notes": ["The remaining notes are on the crystal's structure and ground state.", "The gap in r²SCAN is typically 20 to 30% too narrow, by our tests."], "values": {"gap_slope_with_pressure_meV_per_GPa": -41.7, "gap_slope_with_log_volume_eV": 2.44, "least_direct_gap_slope_with_log_volume_eV": 2.44, "hydrostatic_bulk_modulus_GPa": 58.6}, "structure": {"cell": {"a": 4.073, "c": 11.509}, "sites": [["Ca", "1a", 0, 0, 0], ["Ca", "1b", 0, 0, 0.5], ["Ca", "2h", 0.5, 0.5, 0.2552], ["Se", "1c", 0.5, 0.5, 0], ["S", "1d", 0.5, 0.5, 0.5], ["S", "2g", 0, 0, 0.2524]], "relaxed_in": "r²SCAN", "starting_structure": "a calculated one from the Open Quantum Materials Database"}, "ground_state": {"method": "r²SCAN", "program": "dft", "energy_above_hull_meV_per_atom": 10, "band_gap_eV": 2.67, "magnetic_order": "none"}, "notes_on_the_results": {"notes": ["With 2% less and more volume (steps of 0.02 in ln V), and the shape and atoms relaxed, the pressure changes by +1.22 and −1.12 GPa, which is a bulk modulus of 58.6 GPa. Each 1% of volume changes a by 0.33% and c by 0.33%.", "The r²SCAN gap changes by −50 meV when squeezed and by +48 meV when stretched, so dE/d ln V is 2.44 eV and dE/dP is −41.7 meV per GPa.", "The gap stays direct, so the least direct gap has nearly the same slope."]}, "run_times": {"this_property": ["r²SCAN relaxation in a fixed cell, 5 runs (8 atoms, 196 k-points): from 12 s (2 steps) to 16 s (3 steps) on 4 vCPUs, summing to 68 s.", "r²SCAN single point with band energies, 3 runs (8 atoms, 50 k-points, bands at 30 k-points): 10 to 12 s each on 4 vCPUs (AMD EPYC), summing to 32 s.", "Together these used 6.7 vCPU-minutes."]}}